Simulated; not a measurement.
{"formula": "AgRh2F11", "space_group": "I4/mcm", "property": "magnetic ground state among collinear orders", "method": {"name": "r²SCAN", "program": "dft", "known_error": "On oxides and halides that come out as metals without a U in our tests, it told rightly whether a magnet has a net moment or is an antiferromagnet in 25 of 44, and gave moments to 32 of 38 that have no magnetic order. Its competing phases and elements may have used any of our builds. Put on one zero, their energies agreed within 0.13 meV per atom in nine of ten, but about one magnetic run in fifty ended in another state."}, "notes": ["The moments are spins alone, and a site's is that within a sphere whose radius is about 0.4 of its atom's shortest bond. That holds only a third to three quarters of a 4d or 5d ion's spin.", "A label such as F1 counts that element's sites, in the structure's order.", "Without a U, r²SCAN can turn an insulating oxide or halide with moments into a metal.", "r²SCAN can give a metal moments that are too large, or that the real one lacks, and can choose the wrong order."], "caution": "Some of these results are doubtful; see the notes after them.", "values": {"magnetic_order": "ferromagnetic", "kind_of_order_is_decided_in_this_method": false, "net_moment_μB_per_formula_unit": 4.0, "magnetisation_T": 0.23, "site_moments_μB": {"Ag": 0.17, "Rh": 0.92, "F1": 0.11, "F2": 0.1, "F3": 0.13}, "spin_polarisation_at_fermi_level_percent": -100, "whole_band_gap_of_the_insulating_spin_eV": 2.12, "list_of_orders": [{"order": "parallel spins", "energy_meV_per_magnetic_atom": 0}, {"order": "spins opposed in none of the Rh–Rh pairs at 3.98 Å, none at 4.72 Å and all at 5.61 Å", "energy_meV_per_magnetic_atom": 2.2}, {"order": "spins opposed in none of the Rh–Rh pairs at 3.98 Å, all at 4.72 Å and none at 5.61 Å", "energy_meV_per_magnetic_atom": 6.8}, {"order": "spins opposed in none of the Rh–Rh pairs at 3.98 Å, all at 4.72 Å and all at 5.61 Å", "energy_meV_per_magnetic_atom": 9.0}, {"order": "spins opposed in all of the Rh–Rh pairs at 3.98 Å, half at 4.72 Å and half at 5.61 Å", "energy_meV_per_magnetic_atom": 32}]}, "structure": {"cell": {"a": 8.869, "c": 10.236}, "sites": [["Ag", "4a", 0, 0, 0.25], ["Rh", "8h", 0.1586, 0.6586, 0], ["F", "4d", 0, 0.5, 0], ["F", "8h", 0.3037, 0.8037, 0], ["F", "32m", 0.0552, 0.2344, 0.3708]], "relaxed_in": "r²SCAN", "starting_structure": "a calculated one from the Alexandria database"}, "ground_state": {"method": "r²SCAN", "program": "dft", "energy_above_hull_meV_per_atom": 48}, "notes_on_the_results": {"notes": ["By their coarse meshes of k-points, the list's energies can be several meV off.", "The polarisation is averaged over about 0.1 eV, and is negative since it favours the minority spin.", "The crystal's relaxation began in space group Ibam with 28 atoms in the primitive cell, and ended within 0.03 Å of the higher symmetry of space group I4/mcm.", "The magnetic order is undecided, since the lowest states are too close to rank with confidence. One of them has opposed spins and no net moment, and the values are for another. The pairs that F bridges at over 140° are Rh–F–Rh at 3.98 Å (180°); and Ag–F–Rh at 4.21 Å (152°).", "This is the lowest state found from 18 collinear starts. The list's distances and energies, per Rh, are from rougher runs with fewer k-points, on the structure relaxed from parallel spins. With the two compared states relaxed and with the full k-points, the best other state lies 1.8 meV per Rh higher. The list leaves out further states, from +16.4 up.", "It is a half-metal, with its gap in the majority spin.", "The ground state leaves out spin–orbit coupling, which is strong on Rh, and can change or remove the moments, and with them the order and any gap."]}}